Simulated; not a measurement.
{"formula": "TeO3", "space_group": "R-3c", "property": "point defect", "of": {"defect": "interstitial O"}, "method": {"name": "HSE06 supercell at one k-point, with the atoms held where r²SCAN left them after a search in PBEsol, and corrected for its size", "program": "VASP 6.6.1, with our DFT code for the band gap and the permittivities, and pydefect 0.10.1 for the correction", "known_error": "This sort of defect wasn't checked systematically, but donors' levels deeper than 0.1 eV were 0.3 eV from measured ones on average, and anion vacancies' 0.5 eV."}, "notes": ["Charges from +4 to −2 were calculated, in a supercell of 64 atoms whose images lie 9.9 Å apart. There, at one mean-value k-point, away from Γ, VASP relaxed 25 defect structures with PBEsol, and then, with r²SCAN, the best at each charge that the defect held. A relaxation stops, often at its first step in the second functional, once it is predicted to gain under 4 meV more in the first or 8 meV in the second, and that gain is counted. One that runs out of steps may have up to 50 meV left. The size correction (after Kumagai and Oba) uses a static permittivity of 11.6 to 14.7 by axis.", "VASP then ran HSE06 on four of the defect's structures and on the perfect cell, with the atoms held. Those are the states that were stable in r²SCAN or might become so, and the hybrid hasn't tested any other charge. The valence-band top is the perfect cell's highest level, moved by r²SCAN's step from its k-point to the true top, and the gap of 2.9 eV is HSE06's by our DFT code. These values leave out spin–orbit coupling, which hardly changes the ground state's gap.", "Each charge's spin was chosen in PBEsol, at a k-point that splits degenerate levels, so a higher one may be the true one. Only the nearest neighbours are listed, so longer bonds may be left out.", "The remaining notes are on the crystal's structure and ground state.", "The gap in r²SCAN is typically 20 to 30% too narrow, by our tests."], "caution": "Some of these results are doubtful; see the notes after them.", "values": {"host_band_gap_eV": 2.93, "stable_charges": null, "transition_levels": [{"charges": "+3/+1", "above_valence_band_eV": null, "below_conduction_band_eV": null}, {"charges": "+1/0", "above_valence_band_eV": 2.53, "below_conduction_band_eV": 0.4}]}, "structure": {"cell": {"a": 4.945, "c": 13.079}, "sites": [["Te", "6b", 0, 0, 0], ["O", "18e", 0.3644, 0, 0.25]], "relaxed_in": "r²SCAN", "starting_structure": "a measured one from the Crystallography Open Database"}, "ground_state": {"method": "r²SCAN", "program": "our DFT code", "energy_above_hull_meV_per_atom": 0, "magnetic_order": "none"}, "notes_on_the_results": {"notes": ["At a charge of +2 it was run only without spin, between two states that have spin. So a lower state there may have been missed, and the level that skips it isn't settled.", "As the Fermi level rises through the gap, the defect's charge seems to go from +3 to +1, then 0. (+3/+1) isn't settled, and came out 0.44 eV above the valence-band top and 2.49 eV below the conduction-band bottom. It takes more than one electron at once (negative U), and there the charge +2 lies 0.38 eV higher. (+1/0) lies 2.53 eV above the valence-band top and 0.40 eV below the conduction-band bottom. No negative state was found to be stable in the gap.", "Counting from the valence-band top, the study from r²SCAN's energies, in the same gap, has (+2/+1) at 0.59 eV; (+1/0) at 2.54 eV.", "At a charge of 0, it has 1 O at 1.40 Å, and one O atom has moved 0.8 Å away from it. At a charge of +1, with one unpaired electron and 74% of the atoms' spin on one O, it has 1 O at 1.33 Å. At a charge of +3, with one unpaired electron and 68% of the atoms' spin on two O, it has 2 O at 1.40 to 1.49 Å.", "At a charge of +3, HSE06 leaves a force of 1.5 eV/Å, net of any in the perfect cell, on an atom, so that state might gain up to some tenths of an eV by relaxing.", "HSE06 often makes so wide a gap too narrow, by a few tenths of an eV or, in the widest, by over 2 eV, so levels may lie further from one edge or both than is given, and one just inside the true gap may be missed."]}, "run_times": {"this_property": ["Our DFT code, r²SCAN single point (8 atoms, 100 k-points): 5 s on 4 vCPUs (AMD EPYC).", "Our DFT code, HSE06 single point with band energies (8 atoms, 100 k-points, bands at 2 k-points): 22 s on 16 vCPUs (AMD EPYC).", "Our DFT code, r²SCAN single point with band energies (8 atoms, 6×6×6 k-mesh, bands at 4 k-points): 5 s on 4 vCPUs (AMD EPYC).", "Our DFT code, r²SCAN DFPT Γ-point phonons, permittivity and Born charges with their ground state (8 atoms, 196 k-points, 196-point k-mesh for the density and further k-points of its own for the field's response): 22 s on 16 vCPUs (AMD EPYC).", "pydefect, finite-size charge corrections, 28 runs: 2 to 3 s each on 4 vCPUs (AMD EPYC), summing to 64 s.", "Its runs, timed or not, include those on the perfect crystal, and the semilocal search for the defect's structures."]}}